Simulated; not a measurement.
{"formula": "Mg2HgTe3", "space_group": "Cc", "property": "point defect", "of": {"defect": "La on Hg's site"}, "method": {"name": "HSE06 supercell at one k-point, with the atoms held where r²SCAN+rVV10 left them after a search in PBEsol, and corrected for its size", "program": "VASP 6.6.1, with our DFT code for the band gap and the permittivities, and pydefect 0.10.1 for the correction", "known_error": "Twenty donors' levels were 0.13 eV from measured ones on average, but the eight deeper than 0.1 eV were 0.3 off and the worst 1.2."}, "notes": ["Charges from +1 to −1 were calculated, in a supercell of 48 atoms whose images lie 12.1 Å apart. There, at one mean-value k-point, away from Γ, VASP relaxed ten defect structures with PBEsol, and then, with r²SCAN+rVV10, the best at each charge that the defect held. A relaxation stops, often at its first step in the second functional, once it is predicted to gain under 4 meV more in the first or 8 meV in the second, and that gain is counted. One that runs out of steps may have up to 50 meV left. The size correction (after Kumagai and Oba) uses a static permittivity of 10.3 to 11.1 by axis.", "Where La has a partly filled d or f shell, its levels are less sure, since its structures and spins come from semilocal functionals, and a hybrid too can misplace such a shell.", "This La has its usual valence at a charge of +1, so at −1 the last electrons may be trapped on the host's atoms beside it. Only the nearest neighbours are listed, so longer bonds may be left out.", "The remaining notes are on the crystal's structure and ground state.", "The gap in r²SCAN+rVV10 is typically 20 to 30% too narrow, by our tests.", "With spin–orbit coupling a gap in r²SCAN+rVV10 is usually too narrow, so it needn't be nearer the real one than the gap without."], "values": {"host_band_gap_eV": 2.08, "stable_charges": [1, -1], "transition_levels": [{"charges": "+1/-1", "above_valence_band_eV": 1.79, "below_conduction_band_eV": 0.28}]}, "structure": {"cell": {"a": 7.917, "b": 13.709, "c": 7.936, "beta": 109.59}, "sites": [["Mg", "4a", 0, 0.0827, 0], ["Mg", "4a", 0.0044, 0.2496, 0.5006], ["Hg", "4a", 0.0025, 0.4159, 0.9991], ["Te", "4a", 0.3739, 0.0854, 0.1207], ["Te", "4a", 0.3771, 0.253, 0.6286], ["Te", "4a", 0.3832, 0.4161, 0.128]], "relaxed_in": "r²SCAN+rVV10", "starting_structure": "a calculated one from the Alexandria database"}, "ground_state": {"method": "r²SCAN+rVV10", "program": "our DFT code", "energy_above_hull_meV_per_atom": 12, "magnetic_order": "none"}, "notes_on_the_results": {"notes": ["VASP then ran HSE06 on four of the defect's structures and on the perfect cell, with the atoms held. Those are the states that were stable in r²SCAN or might become so, with any other spin that lay lowest in PBEsol but that neither of the two could hold, and the hybrid hasn't tested any other charge. The valence-band top is the perfect cell's highest level, moved by r²SCAN's step from its k-point to the true top, and the gap of 2.1 eV is HSE06's by our DFT code. These values leave out spin–orbit coupling, which narrows the ground state's gap by 0.24 eV.", "As the Fermi level rises through the gap, the defect's charge goes from +1 to −1. (+1/−1) lies 1.79 eV above the valence-band top and 0.28 eV below the conduction-band bottom. It takes more than one electron at once (negative U), and there the charge 0 lies 0.26 eV higher by a hydrogen-like estimate.", "Counting from the valence-band top, the study from r²SCAN+rVV10's energies, in the same gap, has (+1/−1) at 1.64 eV.", "At a charge of +1, it has 4 Te at 3.06 to 3.09 Å, where Hg had 4 Te at 2.84 Å. At a charge of −1, it has 4 Te at 3.07 to 3.15 Å and 1 Hg at 3.08 Å, where Hg had 4 Te at 2.84 Å, and one Hg atom has moved 2.1 Å towards the defect's site."]}, "run_times": {"this_property": ["Our DFT code, r²SCAN single point, 2 runs (12 atoms): 13 s (3×3×3 k-mesh) and 30 s (96 k-points) on 4 vCPUs (AMD EPYC).", "Our DFT code, r²SCAN single point with band energies (12 atoms, 3×3×3 k-mesh, bands at 80 k-points): 18 s on 16 vCPUs (AMD EPYC).", "Our DFT code, r²SCAN single point with band energies, 4 runs (12 atoms): from 15 s (3×3×3 k-mesh, bands at 8 k-points) to 34 s (60 k-points, bands at 4 k-points) on 4 vCPUs (AMD EPYC), summing to 85 s.", "Our DFT code, HSE06 single point with band energies (12 atoms, 3×3×3 k-mesh, bands at 3 k-points): 2.5 min on 16 vCPUs (AMD EPYC).", "Our DFT code, r²SCAN DFPT Γ-point phonons, permittivity and Born charges with their ground state (12 atoms, 36 k-points, 6×6×6 k-mesh for the density and further k-points of its own for the field's response): 3.6 min on 16 vCPUs (AMD EPYC).", "pydefect, finite-size charge corrections, 17 runs: 2 to 3 s each on 4 vCPUs (AMD EPYC), summing to 47 s.", "Its runs, timed or not, include those on the perfect crystal, and the semilocal search for the defect's structures."]}}